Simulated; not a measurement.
{"formula": "Mg7Rh2In2", "space_group": "Immm", "property": "plasma frequency and Fermi velocity", "method": {"name": "r²SCAN", "program": "The DFT code and BoltzTraP2 26.3.1", "known_error": "In our tests on 28 metals, its plasma frequencies missed the measured ones by 13% in the median and were mostly too high, most of all in the magnets Fe and FeSn, at 1.7 and 2.6 times the measured."}, "notes": ["BoltzTraP2 interpolated the bands from 3278 irreducible k-points. The sums over the Fermi surface are at 300 K, without spin–orbit coupling. The plasma frequency is Drude's, unscreened. All electrons are taken to have one mean free path λ, which isn't calculated. Correlations that make electrons heavier are left out."], "values": {"plasma_frequency_eV": 4.9, "rms_fermi_velocity_1e5_m_per_s": 7.31, "resistivity_times_mean_free_path_1e-16_ohm_m2": 15.8, "lowest_plasma_frequency_eV": 4.31, "highest_plasma_frequency_eV": 5.89, "resistivity_times_mean_free_path_along_best_axis_1e-16_ohm_m2": 11.9, "resistivity_times_mean_free_path_along_worst_axis_1e-16_ohm_m2": 19.2}, "structure": {"cell": {"a": 4.421, "b": 8.694, "c": 11.286}, "sites": [["Mg", "2a", 0, 0, 0], ["Mg", "4j", 0.5, 0, 0.1646], ["Mg", "8l", 0, 0.2709, 0.1388], ["Rh", "4h", 0, 0.2795, 0.5], ["In", "4i", 0, 0, 0.3643]], "relaxed_in": "r²SCAN", "starting_structure": "a calculated one from the Alexandria database"}, "ground_state": {"method": "r²SCAN", "program": "dft", "energy_above_hull_meV_per_atom": 57, "magnetic_order": "none"}, "notes_on_the_results": {"notes": ["The plasma frequency is 5.89 eV along a, 4.34 along c and 4.31 along b, with a root mean square of 4.90. On their own k-mesh, these sums have 0.34 states per eV and atom at the Fermi level.", "The resistivity times λ is 11.9 × 10⁻¹⁶ Ω m² along a, 18.9 along b and 19.2 along c, with a harmonic mean of 15.8."]}, "run_times": {"this_property": ["r²SCAN single point with band energies, 10 runs (11 atoms, 288 k-points): from 8 s (bands at 188 k-points) to 42 s (bands at 1,639 k-points) on 16 vCPUs (AMD EPYC), summing to 3.8 min.", "BoltzTraP2, band interpolation and Boltzmann transport, 4 runs (11 atoms, 6 bands): from 5 s (77 irreducible k-points) to 12 s (1,066 irreducible k-points) on 4 vCPUs (AMD EPYC), summing to 31 s.", "BoltzTraP2, band interpolation and Boltzmann transport (11 atoms, 6 bands, 3,278 irreducible k-points): 30 s on 32 vCPUs (AMD EPYC).", "Together these used 79 vCPU-minutes."]}}